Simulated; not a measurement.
{"step": "N2H4* → 2 NH2*", "covered_by": "(Cp)*, 4 in the cell, or 2.3 a nm²", "abbreviations": {"Cp": "cyclopentadienyl, C5H5"}, "face": "Mo(110)", "about": "Part of a network of reactions for the thermal atomic layer deposition of Mo on itself. The slab was cut from the crystal at rev-vdW-DF2's lattice (a = 3.149 Å), and is 6.7 Å thick, with its lowest 50% of atoms held. In rev-vdW-DF2's tests of this slab with Cl, CO and an adatom, a finer k-mesh than the energies' moved an energy of adsorption by up to 0.03 eV (1.5%), a wider cell (where the site was the same) by 0.02 eV (0.8%), and more held layers by 0.02 eV (0.9%), where the percentages are of those energies' mean size. ", "method": "Plane-wave PAW DFT in our DFT code. rev-vdW-DF2 made the structures and vibrations, from starts that learned potentials proposed, and r²SCAN+rVV10, optB88-vdW and RPBE are single points on those structures. optB88-vdW is close kin to rev-vdW-DF2, so their agreement shows little. RPBE has no dispersion, so it binds large fragments too weakly, to the slab and to each other. A star marks what is adsorbed. Energies are electronic, with no zero-point energy unless they say so. PET-MAD ran with D3 dispersion. The slab is Mo100, with its lowest 50 atoms held, in a cell of 1.75 nm² by 22.5 Å, with a dipole correction. Its k-mesh is 2×2 shifted for structures and 3×3 for energies, which are extrapolated from a Gaussian smearing of 0.2 eV. Each energy had a search for lower electronic states. rev-vdW-DF2's also tested for a magnet, and the other methods have spin only where it found one. In a bond or a structure the slab's atoms are marked (s) and the layer's (l), and z is from the slab's highest atom under the layer alone. Atoms count as bonded within 1.22 times the sum of their covalent radii plus 0.1 Å, and hollows of different stacking aren't told apart. Wavenumbers are with the slab held still, so by the reduced mass the stretch of a bond to one of its atoms is too low, by up to about half where that atom is much the lighter. The layer is held still too, so the stretch of a heavy atom's bond to one of its light atoms can be several times too low. The layer's copies are spectators, and whatever the equation names is added to them. Every structure has that same count, which stay whole on the slab but are arranged anew, and its energy is taken against the layer alone, as its own search arranged it, which needn't be the lowest way. What is added can squeeze the spectators into the rest of a small cell, which can cost more than on a wide face at this coverage. Only a metal atom that is added, bare or in a complex, may bond to spectators, and not if one of its ligands is their like. Any other bond to one counts as another species, and so as another step. Whether such a layer would form, or last at a process's temperature, isn't tested here. Each reactant and product is at its lowest found, in a cell of its own with the whole layer.", "the_layer_alone_in_rev-vdW-DF2": {"copies_by_their_bonds": {"C to 1 Mo; C to 2 Mo (×4)": 4}}, "search": "The learned potential PET-MAD began 18 scans and 40 guesses with the bonds half made, tried tops in 112 further arrangements of the spectators, and refined the lowest. DFT tried 3 of its lowest paths, and a lower one may exist. Moves between sites, of the spectators too, are taken to be faster than the step.", "known_errors": ["Against 15 barriers of small molecules on Ru, Rh, Ir and NiAl, derived from measurements (three are those of functionals that match molecular beams, one of them RPBE), the mean absolute error was 0.41 eV (46% of the mean size) in rev-vdW-DF2, 0.50 (55%) in r²SCAN+rVV10, 0.35 (39%) in optB88-vdW and 0.16 (18%) in RPBE. On average rev-vdW-DF2 put the 7 from the gas 0.56 eV (77%) too low, the 5 splittings on the surface 0.29 eV (31%) too low and the 3 recombinations 0.28 eV (22%) too high. In rev-vdW-DF2, 29 differences between them of over 0.2 eV (0.87 on average) were 58% off, and 86% had the right sign. So rev-vdW-DF2 missed our pass mark (0.2 eV and 25%, with differences under 50% off and 85% right in sign). RPBE met it. Trends between faces are barely tested. No measured case had a halogen, a precursor or a large ligand, or was on Mo or a silicide.", "That check is of clean faces. Among spectators only two values were checked, water's binding among O on Ru and CO's barrier to burning among O on Rh (with 0.44 of a layer, against the measured 0.5), and the mean absolute error was 0.18 eV (20% of the mean size) in rev-vdW-DF2, 0.33 (37%) in r²SCAN+rVV10, 0.18 (21%) in optB88-vdW and 0.27 (30%) in RPBE. These are too few for a pass.", "A lower arrangement may exist. A fragment that is no step's reactant has seldom had such a start.", "Of 161 random states and tops on covered faces, a search twice as long from another seed found one lower by over 0.1 eV for 29 (18%), by 1.12 eV at most, and only a higher one for 25. It found one for 1 of the 2 that had none.", "In 14 random cases with no spin in the narrower cells, VASP's r²SCAN+rVV10 gave the saddles' heights over their two ends within 0.008 eV of this program's on average (1.0% of their mean size), and 0.04 eV at worst."], "outcome": "The top is a saddle that was converged on DFT's forces, with a negative curvature along its mode. DFT relaxations from its two sides gave the structures before and after it. Those could stop at 0.05 eV/Å, so either may be a shelf and no true minimum.", "top_above_the_reactants_eV": {"covered": {"rev-vdW-DF2": 0.21, "r²SCAN+rVV10": 0.3, "optB88-vdW": 0.17, "RPBE": 0.23, "range": "0.13 eV, 57% of their mean size (0.13 eV without RPBE)"}, "clean": {"rev-vdW-DF2": 0.28, "r²SCAN+rVV10": 0.39, "optB88-vdW": 0.24, "RPBE": 0.27}}, "top_above_the_free_molecule_eV": {"covered": {"rev-vdW-DF2": -1.06, "r²SCAN+rVV10": -1.06, "optB88-vdW": -1.1, "RPBE": 0.07, "range": "1.17 eV, 142% of their mean size (0.04 eV without RPBE)", "signs": "differ, but only by RPBE's"}, "clean": {"rev-vdW-DF2": -1.45, "r²SCAN+rVV10": -1.49, "optB88-vdW": -1.47, "RPBE": -0.64}}, "top_above_the_products_eV": {"covered": {"rev-vdW-DF2": 3.05, "r²SCAN+rVV10": 3.33, "optB88-vdW": 3.09, "RPBE": 2.97, "range": "0.36 eV, 12% of their mean size (0.28 eV without RPBE)"}, "clean": {"rev-vdW-DF2": 2.93, "r²SCAN+rVV10": 3.17, "optB88-vdW": 2.94, "RPBE": 2.84}}, "reaction_energy_eV": {"covered": {"rev-vdW-DF2": -2.84, "r²SCAN+rVV10": -3.02, "optB88-vdW": -2.91, "RPBE": -2.75, "range": "0.27 eV, 9% of their mean size (0.18 eV without RPBE)", "signs": "agree"}, "clean": {"rev-vdW-DF2": -2.65, "r²SCAN+rVV10": -2.78, "optB88-vdW": -2.7, "RPBE": -2.57}}, "rise_of_the_top_from_the_clean_face_eV": {"rev-vdW-DF2": 0.39, "r²SCAN+rVV10": 0.43, "optB88-vdW": 0.37, "RPBE": 0.71, "range": "0.34 eV, 72% of their mean size (0.06 eV without RPBE)", "signs": "agree"}, "rates": {"about": "By transition-state theory, at kT/h over the highest in free energy of the top and the two sides, with no tunnelling, diffusion or count of equivalent paths. Where two fragments meet, a constant is per site, and is to be multiplied by both coverages. The adsorbate's atoms vibrate harmonically on a rigid slab, with imaginary modes and those under 50 cm⁻¹ raised to that, which understates the entropy of what is loosely bound. They leave out the layer's own vibrations and the entropy of its arrangements.", "°C": [200, 300, 400], "forward": {"rev-vdW-DF2_zero_point_change_to_the_top_eV": -0.09, "rev-vdW-DF2_prefactor_over_the_top_at_300_°C_per_s": "1.2e+13", "log10_rate_constant_per_s": {"rev-vdW-DF2": [11.8, 12.1, 12.3], "r²SCAN+rVV10": [10.8, 11.2, 11.6], "optB88-vdW": [12.2, 12.4, 12.6], "RPBE": [11.6, 11.9, 12.1], "range": [1.4, 1.2, 1.0], "range_without_RPBE": [1.4, 1.2, 1.0]}}, "backward": {"rev-vdW-DF2_zero_point_change_to_the_top_eV": -0.03, "rev-vdW-DF2_prefactor_over_the_top_at_300_°C_per_s": "3.0e+13", "log10_rate_constant_per_s": {"rev-vdW-DF2": [-18.8, -13.1, -9.1], "r²SCAN+rVV10": [-21.7, -15.5, -11.2], "optB88-vdW": [-19.2, -13.4, -9.4], "RPBE": [-18.0, -12.4, -8.6], "range": [3.7, 3.1, 2.6], "range_without_RPBE": [2.9, 2.4, 2.1]}}, "from_the_gas": {"about": "Of an ideal gas that is trapped at every collision, and then either leaves or takes this step, on 15 sites a nm². It assumes a free way to where the path begins, which may be a ready hole in the layer, so the real chance may be orders of magnitude lower.", "collisions_per_site_and_s_at_10_Pa": [14000.0, 13000.0, 12000.0], "log10_chance_per_collision_if_the_way_in_is_free": {"rev-vdW-DF2": [0.0, 0.0, 0.0], "r²SCAN+rVV10": [0.0, 0.0, 0.0], "optB88-vdW": [0.0, 0.0, 0.0], "RPBE": [-4.4, -4.2, -4.1], "range": [4.4, 4.2, 4.1], "range_without_RPBE": [0.0, 0.0, 0.0]}}}, "in_rev-vdW-DF2": {"apart": {"N2H4*": "N to 1 Mo (×2)", "NH2*": "N to 2 Mo"}, "along_the_path": {"before": {"eV_against_the_top_on_the_structures_mesh": -0.22, "parting_N1–N4_Å": 1.46, "bonded": "N to 1 Mo (×2)"}, "top": {"eV_against_the_top_on_the_structures_mesh": 0.0, "parting_N1–N4_Å": 1.73, "bonded": "N to 1 Mo (×2)"}, "after": {"eV_against_the_top_on_the_structures_mesh": -2.74, "parting_N1–N4_Å": 2.97, "bonded": "N to 2 Mo (×2)"}}, "at_the_top": {"bonds_to_the_slab_Å": {"N1–Mo(s)": [2.2], "N4–Mo(s)": [2.18]}, "own_bonds_Å": {"N1–H2": 1.03, "N1–H3": 1.03, "N1–N4": 1.73, "N4–H5": 1.03, "N4–H6": 1.03}, "bader_charge_e": -0.23, "bader_charges_e": {"N1": -0.81, "H2": 0.34, "H3": 0.35, "N4": -0.82, "H5": 0.35, "H6": 0.36}, "work_function_eV": {"the_layer_alone": 3.47, "with_it": 3.25}, "wavenumbers_cm-1": "598i 116 125 175 348 374 457 471 888 935 960 1022 1415 1441 3229 3261 3343 3373", "to_the_nearest_spectators_Å": ["H2–H(l) 2.00", "H3–H(l) 2.16", "H5–H(l) 2.23"], "structure_Å": "N1 0.00 0.00 2.09; H2 0.33 0.67 2.80; H3 0.10 -0.96 2.45; N4 -1.72 0.15 2.09; H5 -2.07 -0.58 2.72; H6 -1.85 1.07 2.53; Mo(s) 0.56 0.12 -0.04; Mo(s) -2.22 0.17 -0.03; H(l) 1.91 1.89 2.71; H(l) 2.13 -1.71 2.49; H(l) -4.02 -1.66 2.70"}}, "notes": ["Some of the clean face's values are from a cell of another width."], "doubts": ["The barrier to getting through the layer from the gas has no estimate here, and may be what limits this step."], "run_times": ["a search for a fragment's layers with the learned potential PET-MAD (190 atoms): 2,971 s on 16 vCPUs (AMD EPYC).", "anneals by molecular dynamics, and relaxations with a learned potential, and not DFT (140 atoms): 164 s on one shared H100.", "relaxations with a learned potential, and not DFT (140 atoms): 1 s on one shared H100.", "rev-vdW-DF2 relaxation of a slab in our DFT code, 4 runs (140 atoms): 162 to 389 s each on 16 vCPUs (AMD EPYC).", "rev-vdW-DF2 single point on a slab in our DFT code, with a search for lower electronic states, 4 runs (140 to 146 atoms): 57 to 584 s each on 16 vCPUs (AMD EPYC).", "a search for a fragment's poses with the learned potential PET-MAD (106 atoms): 119 s on 16 vCPUs (AMD EPYC).", "a search for a step's saddles with the learned potential PET-MAD, 2 runs (106 to 146 atoms): 995 to 1,814 s each on 16 vCPUs (AMD EPYC, Intel Xeon).", "a search for a fragment's poses among spectators with the learned potential PET-MAD (146 atoms): 560 s on 16 vCPUs (AMD EPYC).", "rev-vdW-DF2 search for a saddle and its ends in our DFT code, with the learned potential PET-MAD choosing the steps (146 atoms): 1,575 s on 16 vCPUs (AMD EPYC).", "r²SCAN+rVV10 single point on a slab in our DFT code, with a search for lower electronic states, 2 runs (140 to 146 atoms): 535 to 674 s each on 16 vCPUs (Intel Xeon).", "optB88-vdW single point on a slab in our DFT code, with a search for lower electronic states, 2 runs (140 to 146 atoms): 100 to 139 s each on 16 vCPUs (AMD EPYC).", "RPBE single point on a slab in our DFT code, with a search for lower electronic states, 2 runs (140 to 146 atoms): 93 to 164 s each on 16 vCPUs (AMD EPYC, Intel Xeon).", "rev-vdW-DF2 force constants of an adsorbate by finite differences in our DFT code (146 atoms): 2,734 s on 16 vCPUs (Intel Xeon)."]}